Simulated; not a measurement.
{"formula": "La4TiO4Se4", "space_group": "C2/m", "property": "dielectric response", "method": {"name": "r²SCAN perturbation theory, at 0 K", "program": "dft", "known_error": "In our tests against measurements, in r²SCAN, electronic permittivities over 5, in transition metals' compounds, were typically 16% too high (12 crystals)."}, "notes": ["In our tests on crystals that have gaps under 1.5 eV and no Pb or Bi, the electronic permittivity was up to 40% off.", "The indices and the reflectance, at normal incidence, hold well below the gap and above the vibrations, and the polarisability is by Clausius and Mossotti's relation. A single permittivity is a mean over directions, and the single index and the reflectance follow from the mean electronic permittivity. The principal indices are listed lowest first, and the birefringence is their spread.", "Tensors have x along a and y in the plane of a and b, and a Born tensor is that of the atom at its site's listed position, with a row for each direction of the field. An element's sites are numbered in the structure's order.", "The listed frequencies are harmonic, at Γ and transverse, with each degenerate set given once, and a negative one is imaginary. Stability away from Γ wasn't calculated."], "caution": "Some of these results are doubtful; see the notes after them.", "structure": {"cell": {"a": 16.536, "b": 3.924, "c": 10.017, "beta": 117.81}, "sites": [["La", "4i", 0.2245, 0, 0.3222], ["La", "4i", 0.4762, 0, 0.6724], ["Ti", "2a", 0, 0, 0], ["O", "4i", 0.0497, 0, 0.2126], ["O", "4i", 0.3176, 0, 0.5914], ["Se", "4i", 0.1154, 0, 0.6292], ["Se", "4i", 0.3854, 0, 0.9823]], "relaxed_in": "r²SCAN", "starting_structure": "a calculated one, made by putting other elements into a structure from the Materials Project or the Crystallography Open Database and relaxing it with the learned potential PET-OMat"}, "values": {"static_permittivity": null, "electronic_permittivity": 6.73, "ionic_permittivity": null, "refractive_index": 2.6, "principal_refractive_indices": [2.338, 2.515, 2.901], "birefringence": 0.563, "reflectance_below_the_gap": 0.197, "electronic_polarisability_Å3_per_formula_unit": 45.1, "static_permittivity_tensor": null, "electronic_permittivity_tensor": [[5.98, 0, 0.42], [0, 8.42, 0], [0.42, 0, 5.81]], "born_charges_e": [{"site": "La1", "mean": 4.37, "tensor": [[4.32, 0, 0.91], [0, 4.63, 0], [0.92, 0, 4.16]]}, {"site": "La2", "mean": 4.17, "tensor": [[4.04, 0, -0.53], [0, 4.19, 0], [-0.72, 0, 4.29]]}, {"site": "Ti", "mean": 5.5, "tensor": [[2.75, 0, -0.54], [0, 8.57, 0], [0.08, 0, 5.17]]}, {"site": "O1", "mean": -3.13, "tensor": [[-1.93, 0, 0.55], [0, -2.99, 0], [0.48, 0, -4.46]]}, {"site": "O2", "mean": -3.04, "tensor": [[-3.3, 0, -0.12], [0, -2.98, 0], [-0.2, 0, -2.86]]}, {"site": "Se1", "mean": -2.57, "tensor": [[-2.93, 0, -0.19], [0, -2.91, 0], [-0.04, 0, -1.87]]}, {"site": "Se2", "mean": -2.55, "tensor": [[-1.58, 0, -0.34], [0, -4.22, 0], [-0.48, 0, -1.85]]}], "infrared_active_frequencies_cm-1": [-113, 67, 85, 89, 96, 103, 114, 132, 142, 172, 226, 271, 311, 317, 342, 371, 431, 539], "permittivity_that_each_adds": null, "other_optical_frequencies_cm-1": [75, 81, 99, 99, 103, 113, 124, 129, 159, 167, 173, 185, 315, 352, 355, 401, 437, 609], "highest_polar_longitudinal_frequency_cm-1": 611}, "ground_state": {"method": "r²SCAN", "program": "dft", "energy_above_hull_meV_per_atom": 17, "magnetic_order": "none"}, "notes_on_the_results": {"notes": ["The least direct gap is only 0.85 eV in r²SCAN, whose gaps are usually too narrow, so the electronic permittivity and the figures that grow with it may be too large. In our tests r²SCAN's ε∞ was 7% above measurement in GaAs, but 29% in Cu₂O, whose band edge has d states.", "The static permittivity is too unsure to count as a result. A vibration at Γ is imaginary, at 113i cm⁻¹, so in r²SCAN the crystal would distort, unless zero-point motion or heat holds it. The ions' response holds only at a minimum. Moving the atoms along the vibration at 113i cm⁻¹ would lower the space group to C2. From the electrons and the real vibrations alone, the static permittivity would be 19.3 along b, and from 15.9 to 20.6 in the plane of a and c, with a mean of 18.6. That leaves out a polar vibration that came out imaginary or at zero, so a real crystal's value may be far higher for a field along that vibration's dipole.", "The lowest optical vibration's kinetic energy is 80% Ti and 19% Se, and the highest one's 99% O.", "By site, the lowest vibration's kinetic energy is 80% Ti and 19% Se2.", "The structure's symmetry forbids piezoelectricity.", "The remaining notes are on the crystal's structure and ground state.", "At its size, the gap in r²SCAN is typically 20 to 40% too narrow, by our tests, and can be under half the real one."]}, "run_times": {"this_property": ["r²SCAN DFPT Γ-point phonons, permittivity and Born charges with their ground state (13 atoms, 81 k-points, 375-point k-mesh for the density and further k-points of its own for the field's response): 12 s on one H100 GPU."]}}